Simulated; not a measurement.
{"formula": "TaRh3", "space_group": "Pm-3m", "property": "relaxed structure and ground state", "method": {"name": "OFR2", "program": "VASP 6.6.1", "in_general": "The crystal is relaxed with density functional theory in VASP, a plane-wave PAW code, using OFR2, a meta-GGA functional that takes the density's Laplacian in place of the orbitals' kinetic energy, with spin. DFT starts from a learned potential's guess (PET-MAD or PET-OMat) where that lies near the starting structure, and from the starting structure too where the guess goes far. A few collinear magnetic orders are tried wherever a moment survives, and the relaxation keeps the starting symmetry unless such an order lowers it. All this is at 0 K, for perfectly ordered crystals, without zero-point energy, spin–orbit coupling, a Hubbard U or long-range dispersion forces. VASP gives the energies, forces and stresses, and our own optimiser moves the atoms and the cell, with the stress corrected for the finite cutoff. In our tests 14 of 17 magnets with up to four atoms gave a result, for 4 to 38 core-hours each, and most larger ones hadn't after three hours on 16 CPUs. Its stress missed its energy's slope by enough to move the volumes of elemental H, Mn and Fe by 4 to 5%, and its forces on Zr were noisy by up to 0.08 eV/Å. Two elements that it doesn't take here converged in it to energies that seem too low by over 0.1 eV per atom, and a compound could do the same.", "caveats": ["In our tests this functional took one or more elements, which it isn't run on, to energies that seem too low by over 0.1 eV per atom. A compound could do the same."]}, "values": {"volume_Å3_per_atom": 14.27, "density_g_per_cm3": 14.25, "formation_energy_eV_per_atom": -0.615, "band_gap_eV": 0.0, "magnetic_order": "none"}, "structure": {"cell": {"a": 3.85}, "sites": [["Ta", "1a", 0, 0, 0], ["Rh", "3c", 0, 0.5, 0.5]], "relaxed_in": "OFR2", "starting_structure": "a measured one from the Crystallography Open Database", "before_relaxation": {"space_group": "Pm-3m", "cell": {"a": 3.86}, "sites": [["Ta", "1a", 0, 0, 0], ["Rh", "3c", 0, 0.5, 0.5]]}}, "measured": ["Measured at an unlisted temperature: a = 3.860 Å (Transactions of the American Institute of Mining, Metallurgical and Petroleum Engineers 215, 976, 1959; COD 1537859). The relaxed volume is 0.8% smaller."], "notes_on_the_results": {"notes": ["Relaxed TaRh₃: space group Pm-3m, 4 atoms in the primitive cell, 14.27 Å³ per atom, 14.25 g/cm³", "Neighbours: Ta has 12 Rh at 2.72 Å [cuboctahedron]. Rh has 4 Ta at 2.72 Å and 8 Rh at 2.72 Å [cuboctahedron]. The shortest Ta–Ta distance is 3.85 Å.", "Formation energy: −0.615 eV per atom, from bcc Ta (space group Im-3m) and fcc Rh (space group Fm-3m).", "Magnetism: no moments. No lower state came from starting with parallel spins.", "Band gap (OFR2): none, so it is a metal. The density of states at the Fermi level, averaged over about 0.1 eV, is 0.48 per eV per atom."]}, "run_times": {"this_calculation": ["VASP, OFR2 single point, 3 runs (4 atoms, light settings): from 58 s (500 k-points) to 60 s (5×5×5 k-mesh, spin-polarised) on 4 vCPUs, summing to 3.0 min.", "The learned potential PET-OMat, finite-difference Hessian to precondition DFT's relaxation, 2 runs (4 atoms): 6 to 8 s each on 4 vCPUs.", "VASP, OFR2 relaxation (4 atoms, 500 k-points, 3 steps): 96 s on 4 vCPUs (Intel Xeon).", "VASP, OFR2 relaxation (4 atoms, 2,048 k-points, 3 steps): 3.3 min on 16 vCPUs (AMD EPYC).", "VASP, OFR2 single point with band energies (4 atoms, 686 k-points, bands at 85 k-points): 87 s on 4 vCPUs (Intel Xeon).", "Together these used 77 vCPU-minutes."]}}